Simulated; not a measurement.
{"series": "Ions by the loss of Cl from SiFClBrₙ, in the gas", "what_changes": "the number of Br ligands, n", "about": "These values are gathered from the members' own records, and the series may have further members that aren't given here. A pair of members is compared in the methods that have both. The methods disagree on it if two put it in opposite orders, each by more than any stated margin, and it's otherwise too close to tell if one is within that margin. Signs are counted likewise. A percentage is null where the mean size is within the margin. Agreement between methods doesn't show that they're right.", "quantities": [{"quantity": "the threshold at 0 K of dissociative attachment, with the electron on what is lost, in eV", "methods_and_checks": ["A threshold is the least energy that an electron has to bring for the parts at rest, with no barrier or resonance calculated, and a negative one means that the step gives out energy. Single points in PySCF, in a triple-zeta basis with diffuse functions (quadruple zeta for CCSD(T)), on ωB97X-D3(BJ) structures, with a shared spin–orbit shift and, unless the value is vertical, zero-point energy. A member may never have been made. Each ion has the lowest form that any start reached. Other isomers weren't searched for, and may lie lower. Thresholds of attachment aren't checked against measurements."], "members": [{"member": "e⁻ + SiFCl → SiF + Cl⁻", "ωB97M-V": 1.16, "PBE0-D3(BJ)": 1.08, "r²SCAN-D4": 1.08, "B2GP-PLYP-D3(BJ)": 1.07, "CCSD(T)": 1.09}, {"member": "e⁻ + SiFClBr → SiFBr + Cl⁻", "ωB97M-V": -0.95, "PBE0-D3(BJ)": -0.59, "r²SCAN-D4": -0.48, "B2GP-PLYP-D3(BJ)": -0.74, "CCSD(T)": -0.8}, {"member": "e⁻ + SiFClBr2 → SiFBr2 + Cl⁻", "ωB97M-V": 1.16, "PBE0-D3(BJ)": 1.04, "r²SCAN-D4": 0.98, "B2GP-PLYP-D3(BJ)": 1.09, "CCSD(T)": 1.17}], "agreement": {"margin": 0.05, "all methods": {"on_each_member's_sign": {"agree": 3, "disagree": 0}, "on_each_pair's_order": {"agree": 2, "disagree": 1}}, "PBE0-D3(BJ) against ωB97M-V": {"on_each_member's_sign": {"agree": 3, "disagree": 0}, "on_each_pair's_order": {"agree": 2, "disagree": 0, "too_close_to_tell": 1}, "mean_difference": 0.0533, "mean_absolute_difference_as_percent_of_the_mean_size": 17.1, "mean_absolute_difference_in_changes_between_members_as_percent_of_their_mean_size": 22.7}, "r²SCAN-D4 against ωB97M-V": {"on_each_member's_sign": {"agree": 3, "disagree": 0}, "on_each_pair's_order": {"agree": 2, "disagree": 0, "too_close_to_tell": 1}, "mean_difference": 0.07, "mean_absolute_difference_as_percent_of_the_mean_size": 22.3, "mean_absolute_difference_in_changes_between_members_as_percent_of_their_mean_size": 30.8}, "B2GP-PLYP-D3(BJ) against ωB97M-V": {"on_each_member's_sign": {"agree": 3, "disagree": 0}, "on_each_pair's_order": {"agree": 2, "disagree": 0, "too_close_to_tell": 1}, "mean_difference": 0.0167, "mean_absolute_difference_as_percent_of_the_mean_size": 11.3, "mean_absolute_difference_in_changes_between_members_as_percent_of_their_mean_size": 14.2}, "CCSD(T) against ωB97M-V": {"on_each_member's_sign": {"agree": 3, "disagree": 0}, "on_each_pair's_order": {"agree": 2, "disagree": 0, "too_close_to_tell": 1}, "mean_difference": 0.03, "mean_absolute_difference_as_percent_of_the_mean_size": 7.0, "mean_absolute_difference_in_changes_between_members_as_percent_of_their_mean_size": 10.4}}}, {"quantity": "the threshold at 0 K of dissociative ionisation, in eV", "methods_and_checks": ["A threshold is the least energy that an electron has to bring for the parts at rest, with no barrier or resonance calculated, and a negative one means that the step gives out energy. Single points in PySCF, in a triple-zeta basis with diffuse functions (quadruple zeta for CCSD(T)), on ωB97X-D3(BJ) structures, with a shared spin–orbit shift and, unless the value is vertical, zero-point energy. A member may never have been made. Each ion has the lowest form that any start reached. Other isomers weren't searched for, and may lie lower. The check that follows covers only the members that are marked as within it. On 16 measured thresholds of dissociative ionisation (of halomethanes, three hydrides and three carbonyls), ωB97M-V is off by a mean of 0.25 eV (2.1%), which passes the limit of 3% that was set beforehand, as do its trends."], "members": [{"member": "e⁻ + SiFCl → SiF⁺ + Cl + 2 e⁻", "ωB97M-V": 11.9, "PBE0-D3(BJ)": 12.12, "r²SCAN-D4": 12.22, "B2GP-PLYP-D3(BJ)": 11.91, "CCSD(T)": 11.97}, {"member": "e⁻ + SiFClBr → SiFBr⁺ + Cl + 2 e⁻", "ωB97M-V": 12.52, "PBE0-D3(BJ)": 12.65, "r²SCAN-D4": 12.68, "B2GP-PLYP-D3(BJ)": 12.52, "CCSD(T)": 12.59}, {"member": "e⁻ + SiFClBr2 → SiFBr2⁺ + Cl + 2 e⁻", "ωB97M-V": 12.58, "PBE0-D3(BJ)": 12.57, "r²SCAN-D4": 12.59, "B2GP-PLYP-D3(BJ)": 12.49, "CCSD(T)": 12.58}], "agreement": {"margin": 0.05, "all methods": {"on_each_member's_sign": {"agree": 3, "disagree": 0}, "on_each_pair's_order": {"agree": 2, "disagree": 1}}, "PBE0-D3(BJ) against ωB97M-V": {"on_each_member's_sign": {"agree": 3, "disagree": 0}, "on_each_pair's_order": {"agree": 2, "disagree": 1}, "mean_difference": 0.113, "mean_absolute_difference_as_percent_of_the_mean_size": 1.0, "mean_absolute_difference_in_changes_between_members_as_percent_of_their_mean_size": 33.8}, "r²SCAN-D4 against ωB97M-V": {"on_each_member's_sign": {"agree": 3, "disagree": 0}, "on_each_pair's_order": {"agree": 2, "disagree": 1}, "mean_difference": 0.163, "mean_absolute_difference_as_percent_of_the_mean_size": 1.3, "mean_absolute_difference_in_changes_between_members_as_percent_of_their_mean_size": 45.6}, "B2GP-PLYP-D3(BJ) against ωB97M-V": {"on_each_member's_sign": {"agree": 3, "disagree": 0}, "on_each_pair's_order": {"agree": 2, "disagree": 0, "too_close_to_tell": 1}, "mean_difference": -0.0267, "mean_absolute_difference_as_percent_of_the_mean_size": 0.3, "mean_absolute_difference_in_changes_between_members_as_percent_of_their_mean_size": 14.7}, "CCSD(T) against ωB97M-V": {"on_each_member's_sign": {"agree": 3, "disagree": 0}, "on_each_pair's_order": {"agree": 2, "disagree": 0, "too_close_to_tell": 1}, "mean_difference": 0.0467, "mean_absolute_difference_as_percent_of_the_mean_size": 0.4, "mean_absolute_difference_in_changes_between_members_as_percent_of_their_mean_size": 10.3}}}, {"quantity": "the threshold at 0 K of dissociative attachment, with the electron on what remains, in eV", "methods_and_checks": ["A threshold is the least energy that an electron has to bring for the parts at rest, with no barrier or resonance calculated, and a negative one means that the step gives out energy. Single points in PySCF, in a triple-zeta basis with diffuse functions (quadruple zeta for CCSD(T)), on ωB97X-D3(BJ) structures, with a shared spin–orbit shift and, unless the value is vertical, zero-point energy. A member may never have been made. Each ion has the lowest form that any start reached. Other isomers weren't searched for, and may lie lower. Thresholds of attachment aren't checked against measurements."], "members": [{"member": "e⁻ + SiFCl → SiF⁻ + Cl", "ωB97M-V": 4.0, "PBE0-D3(BJ)": 3.65, "r²SCAN-D4": 3.62, "B2GP-PLYP-D3(BJ)": 3.81, "CCSD(T)": 3.79}, {"member": "e⁻ + SiFClBr → SiFBr⁻ + Cl", "ωB97M-V": 1.81, "PBE0-D3(BJ)": 1.87, "r²SCAN-D4": 1.99, "B2GP-PLYP-D3(BJ)": 1.86, "CCSD(T)": 1.8}, {"member": "e⁻ + SiFClBr2 → SiFBr2⁻ + Cl", "ωB97M-V": 1.66, "PBE0-D3(BJ)": 1.71, "r²SCAN-D4": 1.8, "B2GP-PLYP-D3(BJ)": 1.7, "CCSD(T)": 1.72}], "agreement": {"margin": 0.05, "all methods": {"on_each_member's_sign": {"agree": 3, "disagree": 0}, "on_each_pair's_order": {"agree": 3, "disagree": 0}}, "PBE0-D3(BJ) against ωB97M-V": {"on_each_member's_sign": {"agree": 3, "disagree": 0}, "on_each_pair's_order": {"agree": 3, "disagree": 0}, "mean_difference": -0.08, "mean_absolute_difference_as_percent_of_the_mean_size": 6.2, "mean_absolute_difference_in_changes_between_members_as_percent_of_their_mean_size": 17.5}, "r²SCAN-D4 against ωB97M-V": {"on_each_member's_sign": {"agree": 3, "disagree": 0}, "on_each_pair's_order": {"agree": 3, "disagree": 0}, "mean_difference": -0.02, "mean_absolute_difference_as_percent_of_the_mean_size": 9.4, "mean_absolute_difference_in_changes_between_members_as_percent_of_their_mean_size": 23.9}, "B2GP-PLYP-D3(BJ) against ωB97M-V": {"on_each_member's_sign": {"agree": 3, "disagree": 0}, "on_each_pair's_order": {"agree": 3, "disagree": 0}, "mean_difference": -0.0333, "mean_absolute_difference_as_percent_of_the_mean_size": 3.7, "mean_absolute_difference_in_changes_between_members_as_percent_of_their_mean_size": 10.3}, "CCSD(T) against ωB97M-V": {"on_each_member's_sign": {"agree": 3, "disagree": 0}, "on_each_pair's_order": {"agree": 3, "disagree": 0}, "mean_difference": -0.0533, "mean_absolute_difference_as_percent_of_the_mean_size": 3.7, "mean_absolute_difference_in_changes_between_members_as_percent_of_their_mean_size": 11.5}}}]}